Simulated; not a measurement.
{"material": "amorphous P₂O₅ on Ge", "family": "amorphous insulators on silicon, germanium and other cubic channels", "design": {"channel": "Ge", "host": "P", "guest": null, "share": 0.1, "nitrogen": 0}, "what": "one periodic stack of amorphous P₂O₅ and Ge(001), with two interfaces", "formula": "Ge88O111P38", "method": "A stack is periodic, with two abrupt interfaces on Ge(001), and has no native oxide, interlayer, hydrogen or fixed charge. The insulator has just enough extra anions to take the electrons of the faces' cut bonds. The insulator was melted and quenched between the faces by the learned potential PET-MAD, with every mass set to 25 u, under restraints that keep the channel whole, its back bonds free of anions, the anions apart and the film unpolarised. Then r²SCAN relaxed it for up to about eight steps at one k-point, with the channel's inner planes held, and lined up the two sides by the potentials at their atoms. The insulator's edges are medians over 6 cells of the glass alone, which PET-MAD quenched and r²SCAN relaxed. They are from PBE0 with 1/ε∞ of exact exchange, in one snapshot of PET-MAD's zero-point and 300 K vibrations. The channel's edges are HSE06's at r²SCAN's lattice, with the valence edge raised as spin–orbit coupling raises r²SCAN's. The code is our DFT code, but for the channel's lattice and spin–orbit shift and the glass's ε∞, which are VASP's.", "check_against_measurements": {"summary": "This method failed its check, against internal photoemission from one group on 12 channels and photoemission from seven groups on silicon. Between channels, a change in the insulator's conduction edge over the channel's valence edge was 0.68 eV off (root mean square), where 0.5 was allowed and predicting no change gives 0.70. A change of insulator was 0.69 eV off for electrons, against 0.64, and 0.87 for holes, against 0.92. Without silica, both were about twice as far off as predicting no change. Against internal photoemission, the conduction edges of insulators other than silica lay 0.5 eV too low on silicon, on average, and 0.5 eV too high on germanium. Barriers for holes were 0.7 eV too high on average, and Al₂O₃'s and HfO₂'s on silicon 0.9 to 2.3 eV too high. Nine of the alloy channels weren't compared, SiGe among them. The channel's gap, which the barrier for electrons subtracts, is unchecked, as are the density, the permittivity and the bonds.", "properties": {}}, "caveats": ["The potential feels no long-range field, and it sets where the ions near the interface end up, and so the interface's dipole. Melting eight pairs again in r²SCAN moved their mean barriers by up to 0.7 eV, and the standard errors leave that out.", "A stack has a gap if r²SCAN gives it over 0.3 eV at its one k-point. The others are averaged in, and the mean is unsound if they are the majority.", "By our own rule, a cell is partly crystallised if its cations' strongest Bragg peak is over half a perfect crystal's. Glassy ones have 0.15 to 0.4 of it, and some lie between.", "The hybrid's gaps of these glasses can miss those of real films by about 2 eV either way. Silica's is 9.9 eV against a measured 8.9 (Afanas'ev and Stesmans, 2000)."], "this_stack": {"electron_barrier_ev": null, "hole_barrier_ev": null, "r2scan_gap_at_one_k_point_ev": 0.009}, "mean_of_all_stacks": {"electron_barrier_ev": null, "hole_barrier_ev": null, "percent_with_a_gap": 20.0}, "partly_crystallised": false, "strongest_bragg_peak_of_the_cations": 0.212, "mean_atom_of_the_channel_faces": {"bonds_to_insulator_anions": 2.188, "bonds_to_insulator_cations": 0.062, "bonds_along_the_face": 0.125, "share_with_under_four_bonds": 0.062}, "largest_force_left_ev_angstrom": 0.196, "quench_ps": 14.4, "structure_from_learned_potential": {"lattice_angstrom": [[11.361, 0.0, 0.0], [0.0, 11.361, 0.0], [0.0, 0.0, 37.999]], "sites_fractional": [["Ge", 0.0161, 0.0265, 0.3753], ["Ge", 0.2256, 0.2313, 0.3683], ["Ge", 0.9869, 0.5165, 0.371], ["Ge", 0.2235, 0.7206, 0.368], ["Ge", 0.4835, 0.0125, 0.3867], ["Ge", 0.7734, 0.2983, 0.3713], ["Ge", 0.5342, 0.5958, 0.3826], ["Ge", 0.718, 0.7086, 0.3675], ["Ge", 0.1163, 0.381, 0.3359], ["Ge", 0.3846, 0.1271, 0.3362], ["Ge", 0.1211, 0.8814, 0.3372], ["Ge", 0.3828, 0.625, 0.3349], ["Ge", 0.6077, 0.394, 0.3401], ["Ge", 0.8712, 0.1328, 0.3379], ["Ge", 0.6167, 0.8833, 0.3404], ["Ge", 0.8671, 0.6236, 0.3294], ["Ge", 0.9986, 0.2494, 0.2989], ["Ge", 0.2539, 0.9996, 0.2999], ["Ge", 0.0006, 0.7551, 0.2988], ["Ge", 0.2527, 0.4963, 0.2997], ["Ge", 0.5068, 0.2553, 0.2996], ["Ge", 0.7492, 0.9994, 0.3013], ["Ge", 0.5045, 0.7554, 0.299], ["Ge", 0.7426, 0.4925, 0.297], ["Ge", 0.125, 0.125, 0.2616], ["Ge", 0.375, 0.375, 0.2616], ["Ge", 0.125, 0.625, 0.2616], ["Ge", 0.375, 0.875, 0.2616], ["Ge", 0.625, 0.125, 0.2616], ["Ge", 0.875, 0.375, 0.2616], ["Ge", 0.625, 0.625, 0.2616], ["Ge", 0.875, 0.875, 0.2616], ["Ge", 0.0, 0.0, 0.2242], ["Ge", 0.25, 0.25, 0.2242], ["Ge", 0.0, 0.5, 0.2242], ["Ge", 0.25, 0.75, 0.2242], ["Ge", 0.5, 0.0, 0.2242], ["Ge", 0.75, 0.25, 0.2242], ["Ge", 0.5, 0.5, 0.2242], ["Ge", 0.75, 0.75, 0.2242], ["Ge", 0.125, 0.375, 0.1869], ["Ge", 0.375, 0.125, 0.1869], ["Ge", 0.125, 0.875, 0.1869], ["Ge", 0.375, 0.625, 0.1869], ["Ge", 0.625, 0.375, 0.1869], ["Ge", 0.875, 0.125, 0.1869], ["Ge", 0.625, 0.875, 0.1869], ["Ge", 0.875, 0.625, 0.1869], ["Ge", 0.0, 0.25, 0.1495], ["Ge", 0.25, 0.0, 0.1495], ["Ge", 0.0, 0.75, 0.1495], ["Ge", 0.25, 0.5, 0.1495], ["Ge", 0.5, 0.25, 0.1495], ["Ge", 0.75, 0.0, 0.1495], ["Ge", 0.5, 0.75, 0.1495], ["Ge", 0.75, 0.5, 0.1495], ["Ge", 0.125, 0.125, 0.1121], ["Ge", 0.375, 0.375, 0.1121], ["Ge", 0.125, 0.625, 0.1121], ["Ge", 0.375, 0.875, 0.1121], ["Ge", 0.625, 0.125, 0.1121], ["Ge", 0.875, 0.375, 0.1121], ["Ge", 0.625, 0.625, 0.1121], ["Ge", 0.875, 0.875, 0.1121], ["Ge", 0.996, 0.003, 0.075], ["Ge", 0.2541, 0.2476, 0.0734], ["Ge", 0.9977, 0.4974, 0.074], ["Ge", 0.2556, 0.7488, 0.0757], ["Ge", 0.4977, 0.0021, 0.0735], ["Ge", 0.7557, 0.2495, 0.0728], ["Ge", 0.5062, 0.4977, 0.0727], ["Ge", 0.7506, 0.7449, 0.0735], ["Ge", 0.1386, 0.3821, 0.0371], ["Ge", 0.381, 0.1341, 0.0332], ["Ge", 0.1152, 0.8645, 0.0421], ["Ge", 0.3915, 0.6416, 0.0366], ["Ge", 0.6401, 0.3824, 0.0338], ["Ge", 0.904, 0.1444, 0.0341], ["Ge", 0.6401, 0.8912, 0.037], ["Ge", 0.8428, 0.5869, 0.0368], ["Ge", 0.0604, 0.2783, 0.9831], ["Ge", 0.2436, 0.9805, 0.003], ["Ge", 0.0075, 0.705, 0.011], ["Ge", 0.24, 0.5406, 0.0027], ["Ge", 0.5348, 0.2274, 0.989], ["Ge", 0.7576, 0.037, 0.9961], ["Ge", 0.4836, 0.8057, 0.9975], ["Ge", 0.6446, 0.5458, 0.9727], ["O", 0.9807, 0.8019, 0.4183], ["P", 0.4748, 0.6074, 0.8102], ["O", 0.4173, 0.1928, 0.5608], ["P", 0.6009, 0.782, 0.8531], ["O", 0.8502, 0.9054, 0.8646], ["O", 0.7133, 0.0997, 0.4592], ["P", 0.9123, 0.4871, 0.5245], ["O", 0.6355, 0.2684, 0.64], ["O", 0.5582, 0.4824, 0.4143], ["O", 0.7844, 0.7948, 0.7108], ["P", 0.0745, 0.9217, 0.7983], ["P", 0.7348, 0.2227, 0.9342], ["O", 0.3557, 0.0514, 0.8023], ["O", 0.643, 0.2907, 0.9557], ["O", 0.9636, 0.792, 0.9726], ["O", 0.648, 0.3887, 0.698], ["P", 0.4929, 0.4562, 0.4504], ["P", 0.7856, 0.2105, 0.4454], ["P", 0.962, 0.939, 0.4292], ["O", 0.2674, 0.7292, 0.4127], ["O", 0.1826, 0.4637, 0.8187], ["O", 0.8348, 0.9233, 0.7644], ["O", 0.816, 0.3709, 0.6534], ["P", 0.4088, 0.4381, 0.9501], ["O", 0.2949, 0.2857, 0.4082], ["O", 0.8923, 0.3906, 0.3807], ["P", 0.7478, 0.8921, 0.7382], ["O", 0.3636, 0.3587, 0.9191], ["O", 0.7093, 0.9996, 0.7135], ["P", 0.1257, 0.962, 0.8698], ["P", 0.2473, 0.5586, 0.8405], ["O", 0.6917, 0.1569, 0.9015], ["O", 0.4357, 0.4176, 0.58], ["P", 0.0214, 0.677, 0.8298], ["O", 0.4704, 0.7398, 0.715], ["O", 0.4887, 0.1202, 0.8821], ["P", 0.4229, 0.0976, 0.916], ["O", 0.4735, 0.3148, 0.4458], ["O", 0.9526, 0.9632, 0.9334], ["O", 0.208, 0.8813, 0.8041], ["P", 0.6027, 0.2134, 0.869], ["O", 0.531, 0.6659, 0.8452], ["O", 0.6353, 0.8622, 0.8257], ["P", 0.2426, 0.2853, 0.9187], ["P", 0.7335, 0.4356, 0.4758], ["O", 0.408, 0.363, 0.5157], ["O", 0.4325, 0.1627, 0.64], ["O", 0.0188, 0.1607, 0.9514], ["O", 0.0303, 0.9801, 0.4587], ["O", 0.9856, 0.4271, 0.499], ["O", 0.202, 0.2884, 0.9582], ["O", 0.4019, 0.9624, 0.9186], ["P", 0.7463, 0.0581, 0.6778], ["O", 0.9586, 0.4937, 0.9113], ["O", 0.7835, 0.7116, 0.411], ["P", 0.9477, 0.3344, 0.6452], ["O", 0.4911, 0.7131, 0.4122], ["O", 0.7829, 0.4882, 0.4442], ["O", 0.6491, 0.8817, 0.4634], ["O", 0.1341, 0.1213, 0.3853], ["O", 0.0125, 0.2787, 0.673], ["O", 0.305, 0.5198, 0.9595], ["O", 0.7527, 0.2962, 0.4767], ["O", 0.5952, 0.4539, 0.4788], ["P", 0.385, 0.7915, 0.4253], ["O", 0.8839, 0.6898, 0.4685], ["O", 0.1202, 0.6276, 0.9885], ["O", 0.7794, 0.5037, 0.9508], ["O", 0.7727, 0.4757, 0.5132], ["O", 0.5815, 0.0596, 0.531], ["O", 0.6228, 0.8511, 0.7518], ["O", 0.1257, 0.602, 0.3632], ["P", 0.063, 0.0457, 0.9367], ["O", 0.931, 0.6893, 0.8612], ["O", 0.771, 0.9041, 0.9636], ["O", 0.8562, 0.7685, 0.9176], ["O", 0.8238, 0.9501, 0.4247], ["O", 0.7117, 0.2536, 0.413], ["O", 0.9854, 0.5671, 0.8103], ["P", 0.8853, 0.4318, 0.9363], ["O", 0.5155, 0.4891, 0.8039], ["O", 0.051, 0.9914, 0.836], ["O", 0.8257, 0.3147, 0.9198], ["O", 0.5526, 0.8358, 0.8892], ["O", 0.0299, 0.3722, 0.7781], ["O", 0.5287, 0.8091, 0.9515], ["P", 0.9775, 0.7272, 0.505], ["O", 0.4306, 0.358, 0.982], ["O", 0.1158, 0.3664, 0.5688], ["O", 0.9282, 0.8385, 0.517], ["O", 0.6303, 0.0015, 0.4054], ["P", 0.3228, 0.9483, 0.8228], ["O", 0.3964, 0.8515, 0.8358], ["O", 0.0914, 0.0672, 0.8974], ["O", 0.349, 0.8791, 0.9882], ["O", 0.2969, 0.1538, 0.9132], ["O", 0.3366, 0.6247, 0.8146], ["O", 0.644, 0.1675, 0.8357], ["O", 0.5719, 0.3322, 0.8807], ["O", 0.5912, 0.2821, 0.5492], ["O", 0.9979, 0.4499, 0.6245], ["P", 0.5572, 0.1528, 0.634], ["O", 0.9719, 0.5867, 0.4142], ["O", 0.433, 0.1159, 0.4212], ["P", 0.9024, 0.6889, 0.4295], ["P", 0.0058, 0.3801, 0.5873], ["P", 0.7641, 0.6518, 0.7096], ["P", 0.0882, 0.4835, 0.785], ["O", 0.3871, 0.8949, 0.3952], ["P", 0.8829, 0.8552, 0.9479], ["P", 0.4265, 0.2488, 0.4129], ["O", 0.3893, 0.8317, 0.4612], ["O", 0.4745, 0.1399, 0.95], ["O", 0.5202, 0.5032, 0.9398], ["O", 0.1406, 0.5711, 0.7615], ["O", 0.5971, 0.1172, 0.5953], ["P", 0.6945, 0.9748, 0.4416], ["O", 0.6591, 0.6403, 0.7389], ["O", 0.8457, 0.0106, 0.6588], ["O", 0.7968, 0.1322, 0.957], ["O", 0.8701, 0.5891, 0.7221], ["O", 0.1018, 0.8491, 0.8866], ["P", 0.5542, 0.7309, 0.7435], ["O", 0.1577, 0.3134, 0.8918], ["O", 0.4911, 0.2729, 0.3789], ["P", 0.7075, 0.3125, 0.6735], ["O", 0.1476, 0.6623, 0.8446], ["O", 0.501, 0.7028, 0.781], ["O", 0.7199, 0.7178, 0.8701], ["O", 0.3552, 0.7458, 0.9116], ["O", 0.9495, 0.3818, 0.9703], ["O", 0.9238, 0.622, 0.5304], ["O", 0.9031, 0.4377, 0.5635], ["O", 0.6245, 0.0572, 0.6568], ["O", 0.9087, 0.1887, 0.4368], ["O", 0.2518, 0.997, 0.8595], ["O", 0.2991, 0.5243, 0.8737], ["O", 0.9417, 0.2704, 0.6063], ["P", 0.4507, 0.8272, 0.9176], ["P", 0.5506, 0.1486, 0.5566], ["O", 0.6144, 0.0933, 0.0003], ["P", 0.8395, 0.7838, 0.8752], ["O", 0.7579, 0.193, 0.6893], ["O", 0.095, 0.6984, 0.4921], ["O", 0.0115, 0.7897, 0.808], ["P", 0.451, 0.3317, 0.5513], ["O", 0.724, 0.6239, 0.6733], ["O", 0.1616, 0.9922, 0.9581], ["O", 0.3891, 0.5261, 0.4566]]}, "structure_after_r2scan": {"lattice_angstrom": [[11.361, 0.0, 0.0], [0.0, 11.361, 0.0], [0.0, 0.0, 37.999]], "sites_fractional": [["Ge", 0.0154, 0.0261, 0.3766], ["Ge", 0.2143, 0.2345, 0.3698], ["Ge", 0.9805, 0.5163, 0.374], ["Ge", 0.214, 0.719, 0.3707], ["Ge", 0.4569, 0.0324, 0.3902], ["Ge", 0.7706, 0.2995, 0.3733], ["Ge", 0.5159, 0.6077, 0.3891], ["Ge", 0.7055, 0.6998, 0.3725], ["Ge", 0.1094, 0.3835, 0.3363], ["Ge", 0.3743, 0.1279, 0.3367], ["Ge", 0.1174, 0.8803, 0.3376], ["Ge", 0.3783, 0.623, 0.3374], ["Ge", 0.6113, 0.3881, 0.3384], ["Ge", 0.871, 0.1338, 0.3389], ["Ge", 0.6328, 0.8687, 0.3373], ["Ge", 0.8608, 0.6266, 0.3321], ["Ge", 0.9967, 0.2492, 0.2991], ["Ge", 0.2501, 0.9966, 0.3], ["Ge", 0.997, 0.7536, 0.2995], ["Ge", 0.2503, 0.4954, 0.3004], ["Ge", 0.502, 0.2528, 0.3002], ["Ge", 0.7513, 0.0033, 0.301], ["Ge", 0.5003, 0.7515, 0.2999], ["Ge", 0.7415, 0.4944, 0.2976], ["Ge", 0.125, 0.125, 0.2616], ["Ge", 0.375, 0.375, 0.2616], ["Ge", 0.125, 0.625, 0.2616], ["Ge", 0.375, 0.875, 0.2616], ["Ge", 0.625, 0.125, 0.2616], ["Ge", 0.875, 0.375, 0.2616], ["Ge", 0.625, 0.625, 0.2616], ["Ge", 0.875, 0.875, 0.2616], ["Ge", 0.0, 0.0, 0.2242], ["Ge", 0.25, 0.25, 0.2242], ["Ge", 0.0, 0.5, 0.2242], ["Ge", 0.25, 0.75, 0.2242], ["Ge", 0.5, 0.0, 0.2242], ["Ge", 0.75, 0.25, 0.2242], ["Ge", 0.5, 0.5, 0.2242], ["Ge", 0.75, 0.75, 0.2242], ["Ge", 0.125, 0.375, 0.1869], ["Ge", 0.375, 0.125, 0.1869], ["Ge", 0.125, 0.875, 0.1869], ["Ge", 0.375, 0.625, 0.1869], ["Ge", 0.625, 0.375, 0.1869], ["Ge", 0.875, 0.125, 0.1869], ["Ge", 0.625, 0.875, 0.1869], ["Ge", 0.875, 0.625, 0.1869], ["Ge", 0.0, 0.25, 0.1495], ["Ge", 0.25, 0.0, 0.1495], ["Ge", 0.0, 0.75, 0.1495], ["Ge", 0.25, 0.5, 0.1495], ["Ge", 0.5, 0.25, 0.1495], ["Ge", 0.75, 0.0, 0.1495], ["Ge", 0.5, 0.75, 0.1495], ["Ge", 0.75, 0.5, 0.1495], ["Ge", 0.125, 0.125, 0.1121], ["Ge", 0.375, 0.375, 0.1121], ["Ge", 0.125, 0.625, 0.1121], ["Ge", 0.375, 0.875, 0.1121], ["Ge", 0.625, 0.125, 0.1121], ["Ge", 0.875, 0.375, 0.1121], ["Ge", 0.625, 0.625, 0.1121], ["Ge", 0.875, 0.875, 0.1121], ["Ge", 0.9953, 0.0021, 0.0757], ["Ge", 0.2503, 0.2473, 0.074], ["Ge", 0.9972, 0.4978, 0.0755], ["Ge", 0.2524, 0.7485, 0.076], ["Ge", 0.4931, 0.0009, 0.0735], ["Ge", 0.7552, 0.2576, 0.0727], ["Ge", 0.5137, 0.4964, 0.073], ["Ge", 0.7479, 0.7504, 0.0735], ["Ge", 0.1254, 0.3716, 0.0383], ["Ge", 0.3553, 0.1139, 0.0336], ["Ge", 0.0988, 0.8511, 0.0426], ["Ge", 0.388, 0.6323, 0.0386], ["Ge", 0.6773, 0.4197, 0.0326], ["Ge", 0.8968, 0.1397, 0.036], ["Ge", 0.622, 0.8808, 0.0354], ["Ge", 0.8397, 0.5884, 0.0398], ["Ge", 0.0298, 0.2576, 0.9895], ["Ge", 0.2241, 0.9614, 0.0042], ["Ge", 0.0005, 0.6922, 0.0081], ["Ge", 0.2377, 0.5223, 0.0087], ["Ge", 0.4987, 0.1884, 0.9892], ["Ge", 0.7291, 0.0456, 0.0079], ["Ge", 0.4674, 0.7893, 0.9984], ["Ge", 0.6402, 0.5357, 0.9715], ["O", 0.9627, 0.8016, 0.4175], ["P", 0.4585, 0.5911, 0.8095], ["O", 0.4222, 0.1669, 0.5637], ["P", 0.5846, 0.7618, 0.8531], ["O", 0.8334, 0.89, 0.8655], ["O", 0.6986, 0.0937, 0.4573], ["P", 0.9064, 0.46, 0.5227], ["O", 0.5773, 0.2648, 0.6546], ["O", 0.5345, 0.4892, 0.4191], ["O", 0.7564, 0.7964, 0.7122], ["P", 0.053, 0.9214, 0.7999], ["P", 0.7015, 0.1802, 0.9369], ["O", 0.3574, 0.0398, 0.8081], ["O", 0.6068, 0.2519, 0.956], ["O", 0.9799, 0.7459, 0.9635], ["O", 0.6725, 0.4046, 0.6991], ["P", 0.4742, 0.4623, 0.4558], ["P", 0.7703, 0.2086, 0.4459], ["P", 0.9406, 0.9393, 0.4281], ["O", 0.2539, 0.7417, 0.4154], ["O", 0.1628, 0.4577, 0.813], ["O", 0.7929, 0.8904, 0.7728], ["O", 0.7812, 0.3242, 0.6436], ["P", 0.4022, 0.4138, 0.956], ["O", 0.2755, 0.2938, 0.4103], ["O", 0.8899, 0.3879, 0.3842], ["P", 0.7172, 0.8832, 0.7423], ["O", 0.3548, 0.3264, 0.9274], ["O", 0.7002, 0.0037, 0.722], ["P", 0.1037, 0.956, 0.8717], ["P", 0.2301, 0.5413, 0.8384], ["O", 0.6662, 0.1173, 0.903], ["O", 0.3989, 0.3785, 0.5903], ["P", 0.0085, 0.6694, 0.8306], ["O", 0.416, 0.731, 0.7199], ["O", 0.4545, 0.1109, 0.8885], ["P", 0.4058, 0.059, 0.9216], ["O", 0.4471, 0.3233, 0.4504], ["O", 0.9277, 0.9381, 0.9374], ["O", 0.1903, 0.8896, 0.8052], ["P", 0.581, 0.1833, 0.871], ["O", 0.513, 0.6471, 0.8452], ["O", 0.6065, 0.8505, 0.827], ["P", 0.231, 0.255, 0.9265], ["P", 0.7175, 0.4309, 0.4769], ["O", 0.3982, 0.3512, 0.5237], ["O", 0.4024, 0.1287, 0.642], ["O", 0.9917, 0.1352, 0.9572], ["O", 0.9769, 0.9691, 0.4634], ["O", 0.9673, 0.3859, 0.4977], ["O", 0.1766, 0.2721, 0.9638], ["O", 0.3781, 0.9264, 0.9173], ["P", 0.7248, 0.0559, 0.6842], ["O", 0.9439, 0.4303, 0.9105], ["O", 0.7684, 0.7064, 0.416], ["P", 0.9218, 0.332, 0.6444], ["O", 0.4737, 0.7197, 0.4196], ["O", 0.7652, 0.4835, 0.4451], ["O", 0.6335, 0.8788, 0.4566], ["O", 0.1298, 0.122, 0.3889], ["O", 0.976, 0.3009, 0.6773], ["O", 0.3002, 0.4958, 0.9653], ["O", 0.7298, 0.2903, 0.4774], ["O", 0.5812, 0.4533, 0.4826], ["P", 0.3697, 0.8078, 0.4268], ["O", 0.88, 0.6943, 0.4715], ["O", 0.1234, 0.6125, 0.9941], ["O", 0.7572, 0.4693, 0.946], ["O", 0.7657, 0.4697, 0.5135], ["O", 0.6187, 0.0649, 0.5411], ["O", 0.5835, 0.8474, 0.7491], ["O", 0.1218, 0.5968, 0.3701], ["P", 0.0354, 0.0227, 0.9406], ["O", 0.9193, 0.6754, 0.8622], ["O", 0.7815, 0.8386, 0.9769], ["O", 0.8306, 0.7484, 0.9174], ["O", 0.8037, 0.9531, 0.4171], ["O", 0.6988, 0.2543, 0.4133], ["O", 0.9703, 0.5636, 0.8089], ["P", 0.8632, 0.3895, 0.9372], ["O", 0.4955, 0.4717, 0.8033], ["O", 0.0286, 0.9884, 0.8383], ["O", 0.8044, 0.2637, 0.9268], ["O", 0.5389, 0.8053, 0.8909], ["O", 0.0115, 0.3855, 0.7691], ["O", 0.5137, 0.79, 0.9528], ["P", 0.9952, 0.6979, 0.5033], ["O", 0.4297, 0.3386, 0.9894], ["O", 0.1122, 0.4062, 0.5744], ["O", 0.9777, 0.8057, 0.5235], ["O", 0.6093, 0.0113, 0.4014], ["P", 0.3032, 0.9419, 0.827], ["O", 0.3662, 0.8397, 0.8418], ["O", 0.0661, 0.0514, 0.9017], ["O", 0.3357, 0.8675, 0.9897], ["O", 0.2859, 0.1207, 0.9306], ["O", 0.3211, 0.6123, 0.8145], ["O", 0.6058, 0.1253, 0.8381], ["O", 0.5699, 0.3057, 0.8823], ["O", 0.5819, 0.2851, 0.56], ["O", 0.9549, 0.4555, 0.625], ["P", 0.5284, 0.1398, 0.6419], ["O", 0.9583, 0.5839, 0.4175], ["O", 0.4113, 0.1252, 0.4262], ["P", 0.8923, 0.6886, 0.432], ["P", 0.9968, 0.389, 0.5893], ["P", 0.7445, 0.6533, 0.7104], ["P", 0.069, 0.4932, 0.781], ["O", 0.3828, 0.8965, 0.3932], ["P", 0.8741, 0.8168, 0.9506], ["P", 0.4064, 0.2587, 0.4164], ["O", 0.369, 0.8658, 0.4605], ["O", 0.4794, 0.0678, 0.9555], ["O", 0.5108, 0.4774, 0.9435], ["O", 0.1224, 0.5884, 0.7602], ["O", 0.5947, 0.1201, 0.6053], ["P", 0.6786, 0.9755, 0.4363], ["O", 0.6202, 0.639, 0.7315], ["O", 0.8202, 0.0072, 0.6639], ["O", 0.7459, 0.0805, 0.961], ["O", 0.8376, 0.5966, 0.7317], ["O", 0.0873, 0.8382, 0.8862], ["P", 0.5179, 0.7251, 0.7424], ["O", 0.1623, 0.2706, 0.8951], ["O", 0.4762, 0.2813, 0.3838], ["P", 0.6905, 0.3071, 0.6756], ["O", 0.1338, 0.6473, 0.8452], ["O", 0.4912, 0.6885, 0.7821], ["O", 0.7066, 0.6995, 0.8671], ["O", 0.3462, 0.7058, 0.9147], ["O", 0.9202, 0.3604, 0.9746], ["O", 0.9418, 0.5912, 0.5274], ["O", 0.8914, 0.416, 0.5622], ["O", 0.5968, 0.0496, 0.6666], ["O", 0.8944, 0.1896, 0.4383], ["O", 0.2287, 0.9993, 0.8618], ["O", 0.2775, 0.4923, 0.8704], ["O", 0.9585, 0.2663, 0.6077], ["P", 0.4361, 0.7945, 0.9184], ["P", 0.5616, 0.1457, 0.5651], ["O", 0.6168, 0.1548, 0.0182], ["P", 0.8232, 0.7681, 0.8755], ["O", 0.7345, 0.1909, 0.6947], ["O", 0.0985, 0.6621, 0.4828], ["O", 0.0002, 0.7852, 0.8106], ["P", 0.4366, 0.3113, 0.5589], ["O", 0.7348, 0.624, 0.6725], ["O", 0.1354, 0.9671, 0.9614], ["O", 0.376, 0.5354, 0.4656]]}, "definitions": "The barrier for holes is the channel's valence edge less the insulator's, and that for electrons is the insulator's conduction edge less the channel's. By our own rule, the glass's valence edge passes over one filled level for every 20 anions, which in oxides usually puts it 0.2 to 0.7 eV under the highest, and with nitrogen can put it further. Its conduction edge passes over up to as many empty levels that are spread over fewer than ten atoms.", "notes_on_the_results": {"why_null": "Most of this design's stacks have no gap, so charge can cross their interfaces and pin the line-up. The mean barriers are left null, as are those of each stack with no gap."}, "run_times": ["r²SCAN and HSE06 on the channel's crystal in our DFT code (8 atoms): 44 s on 16 vCPUs (Intel Xeon).", "melt, quench and vibrations of the glass with PET-MAD, 6 runs (112 atoms): 2,227 to 4,585 s each on 4 vCPUs (AMD EPYC).", "r²SCAN relaxation of the glass in our DFT code, 6 runs (112 atoms): 419 to 1,302 s each on 16 vCPUs (AMD EPYC, Intel Xeon).", "levels of the glass in our DFT code, once with HSE06 and twice with dielectric-dependent PBE0, 6 runs (112 atoms): 231 to 445 s each on 16 vCPUs (AMD EPYC, Intel Xeon).", "melt and quench of the insulator on the channel with PET-MAD, 10 runs (237 atoms): 768 to 1,242 s each on 16 vCPUs (AMD EPYC, Intel Xeon).", "r²SCAN relaxation of the stack in our DFT code, 10 runs (237 atoms): 431 to 794 s each on 16 vCPUs (AMD EPYC, Intel Xeon)."]}